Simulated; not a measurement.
{"formula": "C3H5NO2SZn", "space_group": "P2_12_12_1", "property": "spin–orbit splittings at the band edges", "method": {"name": "r²SCAN with spin–orbit coupling", "program": "dft", "known_error": "In our tests on 11 semiconductors with no atom heavier than tellurium, r²SCAN's split-off energies were typically 5% under the measured ones (in Carrier and Wei, arXiv:cond-mat/0403409), while its gaps are usually too narrow, and its spin splittings have had only one test against measurement (Sakano et al., arXiv:1205.3005)."}, "notes": ["The bands, and so the gap, were made self-consistent with spin–orbit coupling, with no atom moved.", "Coordinates of k are in the reciprocal axes of the conventional cell.", "The remaining notes are on the crystal's structure and ground state.", "The gap in r²SCAN+rVV10 is typically 20 to 30% too narrow, by our tests."], "values": {"r²SCAN_gap_without_the_coupling_eV": 4.64, "r²SCAN_gap_with_the_coupling_eV": 4.64, "valence_top_at": "Γ", "conduction_bottom_at": "near k = (0, 0.42, 0)", "valence_spin_splitting_meV": 0, "valence_spin_splitting_coefficient_α_eV_Å": "under 0.05", "conduction_spin_splitting_meV": 2}, "structure": {"cell": {"a": 5.931, "b": 8.739, "c": 9.35}, "sites": [["N", "4a", 0.1788, 0.2069, 0.24], ["H", "4a", 0.0204, 0.2256, 0.2774], ["H", "4a", 0.1342, 0.3672, 0.7242], ["H", "4a", 0.1936, 0.1933, 0.6341], ["H", "4a", 0.162, 0.8231, 0.9396], ["H", "4a", 0.1891, 0.0916, 0.2251], ["Zn", "4a", 0.2295, 0.3221, 0.0505], ["C", "4a", 0.0815, 0.2487, 0.7105], ["C", "4a", 0.1582, 0.7439, 0.8486], ["C", "4a", 0.2277, 0.5861, 0.9028], ["O", "4a", 0.0966, 0.5228, 0.9941], ["O", "4a", 0.094, 0.4706, 0.358], ["S", "4a", 0.1083, 0.1454, 0.88]], "relaxed_in": "r²SCAN+rVV10", "starting_structure": "a measured one from the Crystallography Open Database"}, "ground_state": {"method": "r²SCAN+rVV10", "program": "dft", "energy_above_hull_meV_per_atom": 161, "magnetic_order": "none"}, "notes_on_the_results": {"notes": ["Without the coupling, neither edge is a threefold level that lies clear of the other bands, so no split-off energy is given.", "Spins at the valence edge: the band's two branches lie within 1 meV of each other. Near Γ they have no splitting that is linear in k, or one with a coefficient under 0.05 eV Å. The fit gives about 0.012, which is too small to be resolved here.", "Spins at the conduction edge: the band's two branches lie 1.7 meV apart. The edge lies 0.060 Å⁻¹ from the zone-boundary point k = (0, 0.5, 0), where time reversal makes them meet, and 10 meV lower than the band there. That is more than the splitting, so the edge has been moved by something else, and no linear coefficient describes it."]}, "run_times": {"this_property": ["r²SCAN single point (52 atoms, 24 k-points): 23 s on 4 vCPUs (AMD EPYC).", "r²SCAN single point (52 atoms, 90 k-points): 21 s on 16 vCPUs (AMD EPYC).", "r²SCAN single point with band energies, 3 runs (52 atoms, 24 k-points): from 13 s (bands at 7 k-points) to 41 s (bands at 58 k-points) on 16 vCPUs (AMD EPYC), summing to 68 s.", "r²SCAN+SOC single point with band energies (52 atoms, 24 k-points, with a search for the band edges over many further k-points): 2.4 min on 16 vCPUs (AMD EPYC).", "Together these used 63 vCPU-minutes."]}}